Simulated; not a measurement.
{"material": "amorphous Sc₀.₆Ta₀.₄O₁.₉ on GaN", "family": "amorphous insulators on GaN and silicon carbide", "design": {"channel": "GaN", "host": "Sc", "guest": "Ta", "share": 0.4, "nitrogen": 0}, "what": "band alignment of amorphous Sc₀.₆Ta₀.₄O₁.₉ on GaN(0001)", "method": "The line-up is the mean of 10 stacks in r²SCAN, and the insulator's edges are the median of 6 vibrating cells in dielectric-dependent PBE0. All were quenched with the learned potential PET-MAD. The channel's edges are HSE06's, with spin–orbit coupling. The code is our DFT code, but for the channel's lattice and spin–orbit shift and the permittivity, which are VASP's. The interfaces are abrupt, with no interlayer. A stack has a gap if r²SCAN gives it over 0.3 eV at its one k-point. The others are averaged in, and the barriers are unsound if they are the majority. The optical permittivity is from r²SCAN in VASP.", "check_against_measurements": {"summary": "Barriers for holes were compared with 18 photoemission values from three groups, mostly of simple oxides on GaN. A change of insulator within one group's values was 0.63 eV off, against 1.03 eV for predicting no change, but among the metal oxides alone it was hardly better than predicting no change. Barriers for electrons failed the same check (1.6 eV off, no better than no change), and oxynitrides, the interface's own dipole and the other properties are unchecked.", "properties": {"barrier for holes": {"bar": "missed, with an error in a change of 0.63 eV, where 0.5 was allowed and predicting no change gives 1.03", "least_change_taken_as_resolved": "0.65 eV"}}, "failed": {"barrier for electrons": "an error in a change of 1.63 eV, against a bar of 0.50 and 1.60 for predicting no change"}}, "known_limit": "Against 12 measured cases on GaN and SiC, ten of this method's conduction edges were within about 0.8 eV, as often high as low. MgO's was about 3 eV too low, and that of an oxide of Al and Ti 1.5 eV too high. So a change in the barrier for electrons between insulators was no better than predicting none.", "caveats": ["By our own rule, a cell is partly crystallised if its cations' strongest Bragg peak is over half a perfect crystal's. Glassy ones have 0.15 to 0.4 of it, and some lie between.", "The hybrid's gaps of these glasses can miss those of real films by about 2 eV either way. Silica's is 9.9 eV against a measured 8.9 (Afanas'ev and Stesmans, 2000), and MgO's barriers on GaN are 2.3 eV for holes and 0.1 for electrons, against a measured 1.2 and 2.8 (Supardan and colleagues, 2019)."], "percent_of_stacks_with_a_gap": 100.0, "channel_gap_ev": 3.154, "values": {"electron_barrier_ev": 1.569, "hole_barrier_ev": 1.05, "insulator_gap_ev": 5.772, "density_g_cm3": 5.286, "optical_permittivity": 3.928}, "standard_errors_of_sampling": {"electron_barrier_ev": 0.101, "hole_barrier_ev": 0.095, "insulator_gap_ev": 0.101, "density_g_cm3": 0.055, "optical_permittivity": 0.047}, "partly_crystallised_but_counted_with_the_rest": {"stacks": "1 of 10", "cells_of_the_glass": "0 of 6"}, "definitions": "The barrier for holes is the channel's valence edge less the insulator's, and that for electrons is the insulator's conduction edge less the channel's. By our own rule, the glass's valence edge passes over one filled level for every 20 anions, which in oxides usually puts it 0.2 to 0.7 eV under the highest, and with nitrogen can put it further. Its conduction edge passes over up to as many empty levels that are spread over fewer than ten atoms.", "run_times": ["r²SCAN and HSE06 on the channel's crystal in our DFT code (4 atoms): 11 s on 16 vCPUs (Intel Xeon).", "melt, quench and vibrations of the glass with PET-MAD, 6 runs (104 atoms): 848 to 2,731 s each on 4 vCPUs (AMD EPYC, Intel Xeon).", "r²SCAN relaxation of the glass in our DFT code, 6 runs (104 atoms): 116 to 658 s each on 16 vCPUs (AMD EPYC, Intel Xeon).", "levels of the glass in our DFT code, once with HSE06 and twice with dielectric-dependent PBE0, 6 runs (104 atoms): 251 to 586 s each on 16 vCPUs (AMD EPYC, Intel Xeon).", "melt and quench of the insulator on the channel with PET-MAD, 10 runs (287 atoms): 589 to 1,990 s each on 16 vCPUs (AMD EPYC, Intel Xeon).", "r²SCAN relaxation of the stack in our DFT code, 10 runs (377 atoms): 336 to 905 s each on 16 vCPUs (AMD EPYC, Intel Xeon)."]}